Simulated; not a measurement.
{"formula": "AlCr5S8", "space_group": "F-43m", "property": "refractive index and optical absorption", "method": {"name": "r²SCAN by independent particles, moved to HSE06's gap, without excitons, local fields, phonons or spin–orbit coupling", "program": "dft", "known_error": "We have no test on magnets, and in our tests on 54 other crystals with direct gaps over 1.2 eV, it missed the refractive index measured below the gap by 3% on average."}, "notes": ["In a magnet one shift for all transitions is crude, and those within an ion's own shell, which colour many such crystals, are missing.", "HSE06 can open a false gap in a magnetic chalcogenide, pnictide or intermetallic compound of V, Cr, Fe, Co or Ni that is really a metal, or make a real gap far too wide: in one of our tests three times the measured one.", "The onsets share the error of HSE06's gap. In our tests on 44 magnetic insulators of 3d metals, HSE06 missed the measured gap, mostly an edge of absorption, by 0.7 eV on average, and was usually too wide.", "The remaining notes are on the crystal's structure and ground state.", "r²SCAN can choose the wrong magnetic order, or give one to a crystal that really has none."], "caution": "Some of these results are doubtful; see the notes after them.", "values": {"refractive_index_at_long_wavelengths": 3.23, "electronic_permittivity": 10.4, "refractive_index_at_589_nm": 3.22, "abbe_number": null, "onset_of_direct_absorption_at_1_per_μm_eV": 1.48, "onset_above_band_gap_eV": 0.34, "onset_of_direct_absorption_at_10_per_μm_eV": 1.56, "direct_absorption_at_589_nm_per_μm": 48, "efficiency_of_an_ideal_solar_cell_0.5_μm_thick_by_direct_absorption_percent": 22.9}, "structure": {"cell": {"a": 10.056}, "sites": [["Al", "4a", 0, 0, 0], ["Cr", "4c", 0.25, 0.25, 0.25], ["Cr", "16e", 0.6222, 0.6222, 0.6222], ["S", "16e", 0.3853, 0.3853, 0.3853], ["S", "16e", 0.8683, 0.8683, 0.8683]], "relaxed_in": "r²SCAN", "starting_structure": "a calculated one from the Open Quantum Materials Database"}, "ground_state": {"method": "r²SCAN", "program": "dft", "energy_above_hull_meV_per_atom": 0, "magnetic_order": "ferromagnetic"}, "notes_on_the_results": {"notes": ["Every transition is moved up by 0.63 eV, which makes the least direct gap 1.46 eV, as in HSE06. The band gap in HSE06 is 1.13 eV, and without a phonon or the flip of a spin nothing is absorbed between the two.", "The transition across r²SCAN's least direct gap, at W, is forbidden or nearly so: its Kane energy 2|p|²/m is under 0.01 eV. The first transition at that point whose mean Kane energy is 1 eV or more lies 0.67 eV higher.", "Up to 8 eV, the mean ε₂, smoothed, has peaks of 16 at 1.9 eV, 4.0 at 3.3 eV, 8.5 at 4.4 eV and 9.1 at 5.9 eV.", "Light of 589 nm lies above the direct gap, so the index there is the real part of a complex one, which we haven't tested and which can change fast with the wavelength. The index doesn't rise from 656 nm to 486, where it is 3.73 and 2.09, so it has no Abbe number.", "Sunlight (AM1.5G) offers 43.2 mA/cm² above the band gap of 1.13 eV, of which a film 500 nm thick on a mirror, with no reflection at its front, absorbs 29.9 by direct transitions. With only the radiative loss of a perfect absorber with that gap, a film's efficiency would be 22.9%.", "The remaining notes are on the crystal's structure and ground state.", "Without a U, the gap in r²SCAN of a compound with moments on an open d shell can be several times too narrow."]}, "run_times": {"this_property": ["HSE06 single point with band energies (14 atoms, 3×3×3 k-mesh, bands at 6 k-points, spin-polarised): 64 s on 16 vCPUs (AMD EPYC).", "r²SCAN single point with independent-particle optics, 2 runs (14 atoms, 6×6×6 k-mesh, spin-polarised): 35 s (1 k-point for the optics, 45 empty bands) and 5.2 min (76 empty bands) on 4 vCPUs (AMD EPYC).", "Together these used 40 vCPU-minutes."]}}